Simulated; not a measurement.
{"material": "amorphous Zr₀.₉Ta₀.₁O₂.₀₅ on Si", "family": "amorphous insulators on silicon, germanium and other cubic channels", "design": {"channel": "Si", "host": "Zr", "guest": "Ta", "share": 0.1, "nitrogen": 0}, "what": "one periodic stack of amorphous Zr₀.₉Ta₀.₁O₂.₀₅ and Si(001), with two interfaces", "formula": "Ta4Zr32O90Si88", "method": "A stack is periodic, with two abrupt interfaces on Si(001), and has no native oxide, interlayer, hydrogen or fixed charge. The insulator has just enough extra anions to take the electrons of the faces' cut bonds. The insulator was melted and quenched between the faces by the learned potential PET-MAD, with every mass set to 25 u, under restraints that keep the channel whole, its back bonds free of anions, the anions apart and the film unpolarised. Then r²SCAN relaxed it for up to about eight steps at one k-point, with the channel's inner planes held, and lined up the two sides by the potentials at their atoms. The insulator's edges are medians over 6 cells of the glass alone, which PET-MAD quenched and r²SCAN relaxed. They are from PBE0 with 1/ε∞ of exact exchange, in one snapshot of PET-MAD's zero-point and 300 K vibrations. The channel's edges are HSE06's at r²SCAN's lattice, with the valence edge raised as spin–orbit coupling raises r²SCAN's. The code is our DFT code, but for the channel's lattice and spin–orbit shift and the glass's ε∞, which are VASP's.", "check_against_measurements": {"summary": "This method failed its check, against internal photoemission from one group on 12 channels and photoemission from seven groups on silicon. Between channels, a change in the insulator's conduction edge over the channel's valence edge was 0.68 eV off (root mean square), where 0.5 was allowed and predicting no change gives 0.70. A change of insulator was 0.69 eV off for electrons, against 0.64, and 0.87 for holes, against 0.92. Without silica, both were about twice as far off as predicting no change. Against internal photoemission, the conduction edges of insulators other than silica lay 0.5 eV too low on silicon, on average, and 0.5 eV too high on germanium. Barriers for holes were 0.7 eV too high on average, and Al₂O₃'s and HfO₂'s on silicon 0.9 to 2.3 eV too high. Nine of the alloy channels weren't compared, SiGe among them. The channel's gap, which the barrier for electrons subtracts, is unchecked, as are the density, the permittivity and the bonds.", "properties": {}}, "caveats": ["The potential feels no long-range field, and it sets where the ions near the interface end up, and so the interface's dipole. Melting eight pairs again in r²SCAN moved their mean barriers by up to 0.7 eV, and the standard errors leave that out.", "A stack has a gap if r²SCAN gives it over 0.3 eV at its one k-point. The others are averaged in, and the mean is unsound if they are the majority.", "By our own rule, a cell is partly crystallised if its cations' strongest Bragg peak is over half a perfect crystal's. Glassy ones have 0.15 to 0.4 of it, and some lie between.", "The hybrid's gaps of these glasses can miss those of real films by about 2 eV either way. Silica's is 9.9 eV against a measured 8.9 (Afanas'ev and Stesmans, 2000)."], "why_null": "On silicon, melts by this potential put the conduction edges of Al₂O₃, AlN and ZrO₂ 0.9 to 1.7 eV below those from internal photoemission, so such melts' barriers are left null where the cations are mostly Al or mostly Zr.", "against_photoemission": "This very pair wasn't compared. In the check's ZrO₂ on Si, the insulator's conduction edge over the channel's valence edge is 0.57 eV below the median of 3 series of measurements (whose values span 1.0 eV), and the barrier for holes is 0.30 eV above the median of 3 series of measurements (whose values span 0.6 eV). This design may miss by another amount.", "this_stack": {"electron_barrier_ev": null, "hole_barrier_ev": null, "r2scan_gap_at_one_k_point_ev": 0.873}, "mean_of_all_stacks": {"electron_barrier_ev": null, "hole_barrier_ev": null, "percent_with_a_gap": 100.0}, "partly_crystallised": false, "strongest_bragg_peak_of_the_cations": 0.262, "mean_atom_of_the_channel_faces": {"bonds_to_insulator_anions": 2.062, "bonds_to_insulator_cations": 0.0, "bonds_along_the_face": 0.0, "share_with_under_four_bonds": 0.0}, "largest_force_left_ev_angstrom": 0.23, "quench_ps": 14.1, "structure_from_learned_potential": {"lattice_angstrom": [[10.88, 0.0, 0.0], [0.0, 10.88, 0.0], [0.0, 0.0, 29.854]], "sites_fractional": [["Si", 0.0088, 0.029, 0.4534], ["Si", 0.2269, 0.2236, 0.4576], ["Si", 0.019, 0.5255, 0.4516], ["Si", 0.2242, 0.7351, 0.4626], ["Si", 0.5033, 0.0174, 0.4568], ["Si", 0.7085, 0.2295, 0.4572], ["Si", 0.5153, 0.5265, 0.4558], ["Si", 0.7336, 0.7221, 0.4626], ["Si", 0.1282, 0.375, 0.4116], ["Si", 0.3674, 0.1225, 0.4093], ["Si", 0.1219, 0.8785, 0.4135], ["Si", 0.3717, 0.6359, 0.4129], ["Si", 0.6155, 0.3774, 0.4104], ["Si", 0.8649, 0.1349, 0.4107], ["Si", 0.6249, 0.8725, 0.4162], ["Si", 0.8716, 0.6292, 0.4098], ["Si", 0.9987, 0.2536, 0.3654], ["Si", 0.247, 0.9957, 0.3646], ["Si", 0.9991, 0.7535, 0.3654], ["Si", 0.2534, 0.5015, 0.3661], ["Si", 0.4946, 0.2498, 0.3646], ["Si", 0.7479, 0.9972, 0.3667], ["Si", 0.5008, 0.7542, 0.3664], ["Si", 0.7488, 0.498, 0.3652], ["Si", 0.125, 0.125, 0.3189], ["Si", 0.375, 0.375, 0.3189], ["Si", 0.125, 0.625, 0.3189], ["Si", 0.375, 0.875, 0.3189], ["Si", 0.625, 0.125, 0.3189], ["Si", 0.875, 0.375, 0.3189], ["Si", 0.625, 0.625, 0.3189], ["Si", 0.875, 0.875, 0.3189], ["Si", 0.0, 0.0, 0.2733], ["Si", 0.25, 0.25, 0.2733], ["Si", 0.0, 0.5, 0.2733], ["Si", 0.25, 0.75, 0.2733], ["Si", 0.5, 0.0, 0.2733], ["Si", 0.75, 0.25, 0.2733], ["Si", 0.5, 0.5, 0.2733], ["Si", 0.75, 0.75, 0.2733], ["Si", 0.125, 0.375, 0.2278], ["Si", 0.375, 0.125, 0.2278], ["Si", 0.125, 0.875, 0.2278], ["Si", 0.375, 0.625, 0.2278], ["Si", 0.625, 0.375, 0.2278], ["Si", 0.875, 0.125, 0.2278], ["Si", 0.625, 0.875, 0.2278], ["Si", 0.875, 0.625, 0.2278], ["Si", 0.0, 0.25, 0.1822], ["Si", 0.25, 0.0, 0.1822], ["Si", 0.0, 0.75, 0.1822], ["Si", 0.25, 0.5, 0.1822], ["Si", 0.5, 0.25, 0.1822], ["Si", 0.75, 0.0, 0.1822], ["Si", 0.5, 0.75, 0.1822], ["Si", 0.75, 0.5, 0.1822], ["Si", 0.125, 0.125, 0.1367], ["Si", 0.375, 0.375, 0.1367], ["Si", 0.125, 0.625, 0.1367], ["Si", 0.375, 0.875, 0.1367], ["Si", 0.625, 0.125, 0.1367], ["Si", 0.875, 0.375, 0.1367], ["Si", 0.625, 0.625, 0.1367], ["Si", 0.875, 0.875, 0.1367], ["Si", 0.0, 0.0014, 0.0891], ["Si", 0.2478, 0.2524, 0.0888], ["Si", 0.0008, 0.5012, 0.0897], ["Si", 0.2519, 0.7486, 0.0938], ["Si", 0.5029, 0.0016, 0.0886], ["Si", 0.7537, 0.2454, 0.0904], ["Si", 0.5026, 0.4981, 0.0916], ["Si", 0.7498, 0.7534, 0.0873], ["Si", 0.1284, 0.3828, 0.0413], ["Si", 0.377, 0.1312, 0.0433], ["Si", 0.1307, 0.8711, 0.0482], ["Si", 0.3755, 0.6266, 0.0485], ["Si", 0.6184, 0.363, 0.0479], ["Si", 0.8812, 0.1264, 0.0399], ["Si", 0.6319, 0.8841, 0.0383], ["Si", 0.8776, 0.6256, 0.0422], ["Si", 0.984, 0.2784, 0.9956], ["Si", 0.2741, 0.9729, 0.0022], ["Si", 0.0322, 0.7322, 0.0002], ["Si", 0.242, 0.5282, 0.9967], ["Si", 0.5079, 0.221, 0.9852], ["Si", 0.7341, 0.0393, 0.9886], ["Si", 0.4798, 0.7657, 0.002], ["Si", 0.7626, 0.4705, 0.0052], ["O", 0.2174, 0.0022, 0.951], ["O", 0.9907, 0.4267, 0.6342], ["Zr", 0.0628, 0.2225, 0.8821], ["O", 0.806, 0.4206, 0.8108], ["Zr", 0.5991, 0.4475, 0.8116], ["O", 0.8167, 0.793, 0.7719], ["O", 0.0257, 0.1218, 0.6274], ["Zr", 0.8678, 0.7678, 0.5724], ["O", 0.4074, 0.5632, 0.8733], ["O", 0.5238, 0.3133, 0.5716], ["O", 0.739, 0.858, 0.6116], ["O", 0.3693, 0.5352, 0.5923], ["O", 0.87, 0.0621, 0.8192], ["Zr", 0.015, 0.5902, 0.6681], ["O", 0.2839, 0.7866, 0.6052], ["Zr", 0.111, 0.8811, 0.9068], ["O", 0.0765, 0.0422, 0.8774], ["O", 0.2637, 0.2269, 0.8808], ["O", 0.3522, 0.8835, 0.7046], ["Zr", 0.3447, 0.0685, 0.901], ["O", 0.1146, 0.1278, 0.4748], ["Zr", 0.7991, 0.4206, 0.9055], ["O", 0.983, 0.8073, 0.8583], ["O", 0.8025, 0.2425, 0.7312], ["O", 0.698, 0.5107, 0.9574], ["O", 0.2923, 0.7646, 0.786], ["O", 0.2796, 0.2955, 0.618], ["Zr", 0.9643, 0.9529, 0.6515], ["O", 0.795, 0.7556, 0.5115], ["O", 0.7397, 0.2891, 0.5047], ["O", 0.951, 0.4704, 0.4944], ["O", 0.0057, 0.8173, 0.9561], ["O", 0.176, 0.4625, 0.5489], ["O", 0.2933, 0.259, 0.5039], ["Zr", 0.1858, 0.841, 0.7338], ["O", 0.0533, 0.9144, 0.7738], ["O", 0.8684, 0.2535, 0.8767], ["O", 0.73, 0.9007, 0.843], ["O", 0.1829, 0.7071, 0.8907], ["O", 0.5873, 0.7614, 0.7327], ["Zr", 0.3391, 0.9189, 0.5574], ["O", 0.1266, 0.9389, 0.6792], ["Zr", 0.2275, 0.1262, 0.6385], ["Zr", 0.5059, 0.5171, 0.9325], ["O", 0.4304, 0.975, 0.5021], ["O", 0.5316, 0.9857, 0.7717], ["O", 0.6752, 0.2068, 0.8208], ["Zr", 0.05, 0.5995, 0.8598], ["O", 0.5798, 0.6786, 0.652], ["Zr", 0.8346, 0.5729, 0.7672], ["O", 0.443, 0.4752, 0.499], ["Zr", 0.4901, 0.1551, 0.8063], ["O", 0.3053, 0.1376, 0.7864], ["Zr", 0.9741, 0.4366, 0.5588], ["Zr", 0.6168, 0.8139, 0.796], ["O", 0.2564, 0.7692, 0.5167], ["Zr", 0.7176, 0.0665, 0.8702], ["O", 0.9865, 0.6151, 0.7989], ["Zr", 0.8593, 0.2447, 0.7964], ["O", 0.8239, 0.9559, 0.6918], ["O", 0.7592, 0.0235, 0.934], ["Zr", 0.3318, 0.4523, 0.6521], ["O", 0.0526, 0.2374, 0.7988], ["Ta", 0.3292, 0.729, 0.8478], ["O", 0.456, 0.3322, 0.8309], ["Zr", 0.4294, 0.7863, 0.6499], ["O", 0.202, 0.0498, 0.5688], ["Zr", 0.4623, 0.0438, 0.7092], ["Zr", 0.3649, 0.3788, 0.5473], ["Zr", 0.9328, 0.3079, 0.6804], ["O", 0.5155, 0.4102, 0.6748], ["Zr", 0.7045, 0.3015, 0.5698], ["O", 0.0705, 0.2132, 0.7096], ["O", 0.377, 0.869, 0.9872], ["O", 0.8676, 0.3745, 0.9776], ["O", 0.659, 0.4303, 0.7425], ["O", 0.1084, 0.4169, 0.8733], ["O", 0.9613, 0.2537, 0.5544], ["O", 0.6251, 0.6204, 0.4718], ["O", 0.5684, 0.9159, 0.671], ["O", 0.7573, 0.3087, 0.6498], ["O", 0.798, 0.4606, 0.5741], ["Ta", 0.6369, 0.2909, 0.6966], ["O", 0.6454, 0.1605, 0.9884], ["O", 0.6089, 0.1197, 0.4684], ["O", 0.3187, 0.4925, 0.9518], ["O", 0.3846, 0.03, 0.6245], ["O", 0.9486, 0.4655, 0.7183], ["O", 0.4416, 0.12, 0.9504], ["O", 0.2405, 0.4018, 0.712], ["O", 0.5017, 0.8657, 0.5844], ["O", 0.5211, 0.0649, 0.8663], ["O", 0.1318, 0.6689, 0.7206], ["O", 0.6347, 0.4592, 0.879], ["O", 0.228, 0.58, 0.8239], ["O", 0.2999, 0.1496, 0.7018], ["Zr", 0.7288, 0.7967, 0.6799], ["O", 0.7202, 0.1161, 0.5827], ["Zr", 0.6031, 0.0072, 0.6112], ["O", 0.0428, 0.2356, 0.948], ["O", 0.01, 0.6407, 0.5756], ["O", 0.6705, 0.6208, 0.8004], ["O", 0.7668, 0.6235, 0.7051], ["O", 0.246, 0.3823, 0.7909], ["Zr", 0.2742, 0.5521, 0.7552], ["Ta", 0.9142, 0.8924, 0.8098], ["Ta", 0.1971, 0.2443, 0.7538], ["O", 0.971, 0.9149, 0.5829], ["O", 0.5775, 0.1455, 0.6648], ["O", 0.4944, 0.7725, 0.8423], ["O", 0.2953, 0.8959, 0.8732], ["O", 0.4541, 0.535, 0.7713], ["O", 0.5283, 0.2126, 0.7422], ["O", 0.3764, 0.617, 0.6933], ["Zr", 0.2933, 0.4135, 0.8568], ["O", 0.1793, 0.5743, 0.6397], ["O", 0.1196, 0.6285, 0.47], ["O", 0.9003, 0.5575, 0.8948], ["O", 0.1301, 0.6251, 0.9838], ["Zr", 0.5648, 0.5804, 0.7128], ["Zr", 0.2047, 0.6308, 0.5728], ["Zr", 0.024, 0.0863, 0.5526], ["O", 0.5101, 0.3411, 0.9527], ["O", 0.5148, 0.6867, 0.9576], ["O", 0.9506, 0.9876, 0.5011], ["O", 0.9214, 0.7496, 0.6511]]}, "structure_after_r2scan": {"lattice_angstrom": [[10.88, 0.0, 0.0], [0.0, 10.88, 0.0], [0.0, 0.0, 29.854]], "sites_fractional": [["Si", 0.012, 0.0316, 0.4533], ["Si", 0.2327, 0.2219, 0.4555], ["Si", 0.0226, 0.5199, 0.449], ["Si", 0.2222, 0.7316, 0.4605], ["Si", 0.5066, 0.0168, 0.4566], ["Si", 0.7105, 0.2283, 0.4555], ["Si", 0.5157, 0.5291, 0.4532], ["Si", 0.7351, 0.72, 0.4599], ["Si", 0.1335, 0.3732, 0.4101], ["Si", 0.371, 0.1195, 0.4084], ["Si", 0.1204, 0.8781, 0.4136], ["Si", 0.3716, 0.6371, 0.4115], ["Si", 0.616, 0.3767, 0.4102], ["Si", 0.8668, 0.1342, 0.4103], ["Si", 0.6272, 0.8726, 0.4161], ["Si", 0.8733, 0.6258, 0.409], ["Si", 0.9998, 0.2531, 0.3648], ["Si", 0.2467, 0.9946, 0.3643], ["Si", 0.9991, 0.7527, 0.3649], ["Si", 0.2546, 0.5023, 0.3649], ["Si", 0.4957, 0.2496, 0.364], ["Si", 0.7488, 0.9975, 0.3662], ["Si", 0.5021, 0.7553, 0.3658], ["Si", 0.7484, 0.4968, 0.3645], ["Si", 0.125, 0.125, 0.3189], ["Si", 0.375, 0.375, 0.3189], ["Si", 0.125, 0.625, 0.3189], ["Si", 0.375, 0.875, 0.3189], ["Si", 0.625, 0.125, 0.3189], ["Si", 0.875, 0.375, 0.3189], ["Si", 0.625, 0.625, 0.3189], ["Si", 0.875, 0.875, 0.3189], ["Si", 0.0, 0.0, 0.2733], ["Si", 0.25, 0.25, 0.2733], ["Si", 0.0, 0.5, 0.2733], ["Si", 0.25, 0.75, 0.2733], ["Si", 0.5, 0.0, 0.2733], ["Si", 0.75, 0.25, 0.2733], ["Si", 0.5, 0.5, 0.2733], ["Si", 0.75, 0.75, 0.2733], ["Si", 0.125, 0.375, 0.2278], ["Si", 0.375, 0.125, 0.2278], ["Si", 0.125, 0.875, 0.2278], ["Si", 0.375, 0.625, 0.2278], ["Si", 0.625, 0.375, 0.2278], ["Si", 0.875, 0.125, 0.2278], ["Si", 0.625, 0.875, 0.2278], ["Si", 0.875, 0.625, 0.2278], ["Si", 0.0, 0.25, 0.1822], ["Si", 0.25, 0.0, 0.1822], ["Si", 0.0, 0.75, 0.1822], ["Si", 0.25, 0.5, 0.1822], ["Si", 0.5, 0.25, 0.1822], ["Si", 0.75, 0.0, 0.1822], ["Si", 0.5, 0.75, 0.1822], ["Si", 0.75, 0.5, 0.1822], ["Si", 0.125, 0.125, 0.1367], ["Si", 0.375, 0.375, 0.1367], ["Si", 0.125, 0.625, 0.1367], ["Si", 0.375, 0.875, 0.1367], ["Si", 0.625, 0.125, 0.1367], ["Si", 0.875, 0.375, 0.1367], ["Si", 0.625, 0.625, 0.1367], ["Si", 0.875, 0.875, 0.1367], ["Si", 0.0014, 0.9986, 0.0902], ["Si", 0.2513, 0.2475, 0.0895], ["Si", 0.0001, 0.5011, 0.0908], ["Si", 0.2516, 0.7492, 0.0945], ["Si", 0.5025, 0.9995, 0.088], ["Si", 0.7513, 0.2452, 0.0908], ["Si", 0.5051, 0.4954, 0.0925], ["Si", 0.7504, 0.7523, 0.0875], ["Si", 0.1292, 0.3795, 0.045], ["Si", 0.3736, 0.1237, 0.0412], ["Si", 0.128, 0.8679, 0.048], ["Si", 0.3772, 0.6249, 0.0517], ["Si", 0.6121, 0.3573, 0.0467], ["Si", 0.8768, 0.1185, 0.0425], ["Si", 0.6297, 0.8786, 0.0376], ["Si", 0.8755, 0.622, 0.0421], ["Si", 0.9831, 0.271, 0.0032], ["Si", 0.2732, 0.9614, 0.0011], ["Si", 0.0336, 0.7239, 0.0016], ["Si", 0.2441, 0.5242, 0.0028], ["Si", 0.5108, 0.2109, 0.9866], ["Si", 0.7339, 0.0315, 0.9893], ["Si", 0.4787, 0.7552, 0.0022], ["Si", 0.7602, 0.4641, 0.007], ["O", 0.2192, 0.9874, 0.9486], ["O", 0.9989, 0.4033, 0.6301], ["Zr", 0.0645, 0.1929, 0.8938], ["O", 0.8244, 0.3823, 0.8048], ["Zr", 0.6159, 0.4023, 0.8111], ["O", 0.8268, 0.7576, 0.7776], ["O", 0.9571, 0.0978, 0.6314], ["Zr", 0.8621, 0.7379, 0.571], ["O", 0.403, 0.5274, 0.8748], ["O", 0.5352, 0.3214, 0.5691], ["O", 0.7366, 0.8376, 0.6094], ["O", 0.3776, 0.5442, 0.5918], ["O", 0.8796, 0.0443, 0.8163], ["Zr", 0.0192, 0.562, 0.6664], ["O", 0.2747, 0.7833, 0.6041], ["Zr", 0.1172, 0.8558, 0.9061], ["O", 0.0605, 0.015, 0.8787], ["O", 0.2681, 0.1894, 0.8806], ["O", 0.3498, 0.8587, 0.6994], ["Zr", 0.3639, 0.0396, 0.9027], ["O", 0.1203, 0.1281, 0.4717], ["Zr", 0.8001, 0.3911, 0.9107], ["O", 0.9863, 0.7764, 0.8593], ["O", 0.8135, 0.2056, 0.7212], ["O", 0.6967, 0.4934, 0.9574], ["O", 0.296, 0.7303, 0.7858], ["O", 0.2963, 0.2968, 0.611], ["Zr", 0.9498, 0.9195, 0.6527], ["O", 0.7978, 0.7489, 0.5095], ["O", 0.7477, 0.2876, 0.5029], ["O", 0.9583, 0.4544, 0.4912], ["O", 0.0102, 0.802, 0.9553], ["O", 0.1853, 0.456, 0.5475], ["O", 0.3035, 0.2546, 0.5019], ["Zr", 0.1873, 0.8116, 0.7327], ["O", 0.0614, 0.881, 0.7764], ["O", 0.871, 0.2219, 0.8842], ["O", 0.7386, 0.8853, 0.8425], ["O", 0.1855, 0.6776, 0.8888], ["O", 0.5934, 0.737, 0.7331], ["Zr", 0.3378, 0.9149, 0.5557], ["O", 0.1067, 0.9032, 0.6828], ["Zr", 0.2478, 0.1328, 0.6306], ["Zr", 0.5012, 0.4991, 0.9343], ["O", 0.4333, 0.974, 0.5025], ["O", 0.5396, 0.9507, 0.7722], ["O", 0.6827, 0.19, 0.8166], ["Zr", 0.0565, 0.5625, 0.8596], ["O", 0.5785, 0.6449, 0.652], ["Zr", 0.8476, 0.5369, 0.7644], ["O", 0.4416, 0.4824, 0.4971], ["Zr", 0.4997, 0.1223, 0.8032], ["O", 0.3211, 0.1127, 0.776], ["Zr", 0.9827, 0.4264, 0.5552], ["Zr", 0.6302, 0.781, 0.7969], ["O", 0.2564, 0.7651, 0.5147], ["Zr", 0.732, 0.0538, 0.8706], ["O", 0.9957, 0.5781, 0.799], ["Zr", 0.8695, 0.2106, 0.7847], ["O", 0.8147, 0.9115, 0.6957], ["O", 0.76, 0.0072, 0.9348], ["Zr", 0.3449, 0.4503, 0.6486], ["O", 0.0548, 0.201, 0.7673], ["Ta", 0.3345, 0.6961, 0.8474], ["O", 0.4622, 0.2978, 0.8279], ["Zr", 0.4282, 0.7549, 0.6447], ["O", 0.178, 0.0407, 0.5739], ["Zr", 0.4745, 0.0073, 0.7091], ["Zr", 0.3734, 0.3773, 0.5435], ["Zr", 0.9412, 0.2678, 0.6692], ["O", 0.5206, 0.3857, 0.6734], ["Zr", 0.7138, 0.2971, 0.5677], ["O", 0.1193, 0.2002, 0.6821], ["O", 0.3745, 0.8559, 0.9855], ["O", 0.8687, 0.3646, 0.9822], ["O", 0.6673, 0.3926, 0.7397], ["O", 0.1129, 0.3738, 0.8704], ["O", 0.9534, 0.2436, 0.558], ["O", 0.6255, 0.6209, 0.4707], ["O", 0.5605, 0.8858, 0.6657], ["O", 0.7586, 0.2927, 0.6442], ["O", 0.8082, 0.4621, 0.5715], ["Ta", 0.6415, 0.264, 0.6916], ["O", 0.6537, 0.1585, 0.9865], ["O", 0.6099, 0.121, 0.4691], ["O", 0.3264, 0.4828, 0.9602], ["O", 0.4017, 0.0415, 0.6066], ["O", 0.9545, 0.4361, 0.7139], ["O", 0.4547, 0.0951, 0.9518], ["O", 0.2569, 0.3805, 0.7073], ["O", 0.4932, 0.8398, 0.5827], ["O", 0.5352, 0.0458, 0.8652], ["O", 0.1332, 0.639, 0.72], ["O", 0.6462, 0.4276, 0.8767], ["O", 0.2342, 0.5432, 0.8234], ["O", 0.3278, 0.122, 0.6931], ["Zr", 0.7219, 0.7607, 0.6761], ["O", 0.713, 0.103, 0.5768], ["Zr", 0.6016, 0.9894, 0.6057], ["O", 0.0489, 0.2195, 0.9571], ["O", 0.0166, 0.6253, 0.5727], ["O", 0.6753, 0.5796, 0.7946], ["O", 0.766, 0.5947, 0.7056], ["O", 0.2464, 0.3465, 0.786], ["Zr", 0.2789, 0.5233, 0.7546], ["Ta", 0.9208, 0.8669, 0.8121], ["Ta", 0.2144, 0.2195, 0.7403], ["O", 0.9643, 0.8859, 0.5829], ["O", 0.5877, 0.1127, 0.6623], ["O", 0.5024, 0.7333, 0.8412], ["O", 0.305, 0.8647, 0.8734], ["O", 0.4575, 0.4981, 0.7711], ["O", 0.5476, 0.1764, 0.7396], ["O", 0.3808, 0.5944, 0.6948], ["Zr", 0.2993, 0.3715, 0.8517], ["O", 0.1836, 0.5588, 0.6374], ["O", 0.1197, 0.6235, 0.4699], ["O", 0.9107, 0.5182, 0.8957], ["O", 0.1352, 0.6198, 0.9861], ["Zr", 0.5717, 0.5519, 0.7168], ["Zr", 0.2064, 0.6278, 0.5695], ["Zr", 0.995, 0.0676, 0.5586], ["O", 0.5038, 0.3203, 0.9487], ["O", 0.5143, 0.6712, 0.9588], ["O", 0.9506, 0.9902, 0.5008], ["O", 0.91, 0.713, 0.6483]]}, "definitions": "The barrier for holes is the channel's valence edge less the insulator's, and that for electrons is the insulator's conduction edge less the channel's. By our own rule, the glass's valence edge passes over one filled level for every 20 anions, which in oxides usually puts it 0.2 to 0.7 eV under the highest, and with nitrogen can put it further. Its conduction edge passes over up to as many empty levels that are spread over fewer than ten atoms.", "run_times": ["r²SCAN and HSE06 on the channel's crystal in our DFT code (8 atoms): 26 s on 16 vCPUs (Intel Xeon).", "melt, quench and vibrations of the glass with PET-MAD, 6 runs (107 atoms): 2,308 to 2,404 s each on 4 vCPUs (AMD EPYC).", "r²SCAN relaxation of the glass in our DFT code, 6 runs (107 atoms): 113 to 614 s each on 16 vCPUs (AMD EPYC, Intel Xeon).", "levels of the glass in our DFT code, once with HSE06 and twice with dielectric-dependent PBE0, 6 runs (107 atoms): 336 to 632 s each on 16 vCPUs (AMD EPYC, Intel Xeon).", "melt and quench of the insulator on the channel with PET-MAD, 10 runs (214 atoms): 553 to 1,282 s each on 16 vCPUs (AMD EPYC, Intel Xeon).", "r²SCAN relaxation of the stack in our DFT code, 10 runs (214 atoms): 84 to 175 s each on 16 vCPUs (AMD EPYC, Intel Xeon)."]}